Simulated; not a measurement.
{"formula": "Si", "space_group": "C2/m", "property": "elastic stiffness", "method": {"name": "r²SCAN, from the stresses under strains of about 1% with the atoms relaxed, at 0 K", "program": "dft", "known_error": "In our tests of r²SCAN on semiconductors and insulators without moments, the bulk modulus was typically 6% from the measured one (167 crystals), and the shear modulus 4%, mostly too high (57). The strained cells have tetrahedra with Blöchl's correction."}, "notes": ["The constants are the independent ones, in Voigt's notation, with x along a and y in the plane of a and b.", "The first three moduli are a polycrystal's, as Hill's means of Reuss's and Voigt's bounds, and they give the sound speeds and the Debye temperature. The hydrostatic bulk modulus is a single crystal's, in the limit of zero pressure. The minimum conductivity is Cahill's estimate of what vibrations alone would carry in the same solid fully disordered, at high temperature, and isn't the crystal's.", "An elastically stable crystal can still have unstable vibrations."], "caution": "The crystal's structure or ground state is in some doubt; see the notes after the results.", "structure": {"cell": {"a": 13.846, "b": 3.847, "c": 6.338, "beta": 96.8}, "sites": [["Si", "4i", 0.0556, 0, 0.3743], ["Si", "4i", 0.2128, 0, 0.5575], ["Si", "4i", 0.273, 0, 0.9146], ["Si", "4i", 0.441, 0, 0.8465]], "relaxed_in": "r²SCAN", "starting_structure": "a calculated one from the Alexandria database"}, "values": {"bulk_modulus_GPa": 88.3, "shear_modulus_GPa": 59.2, "young_modulus_GPa": 145, "poisson_ratio": 0.23, "elastically_stable": true, "elastic_constants_GPa": {"C11": 150, "C12": 36.6, "C13": 58.8, "C22": 181, "C23": 48.6, "C33": 179, "C44": 72.0, "C55": 64.9, "C66": 44.0, "C15": 8.0, "C25": -8.8, "C35": 8.5, "C46": -6.4}, "density_g_per_cm3": 2.23, "hydrostatic_bulk_modulus_GPa": 87.8, "bulk_modulus_bounds_GPa": [87.8, 88.8], "shear_modulus_bounds_GPa": [57.7, 60.6], "universal_anisotropy_index": 0.27, "bulk_over_shear_modulus": 1.49, "young_moduli_along_x_y_z_GPa": [128, 163, 149], "linear_compressibilities_along_x_y_z_per_TPa": [4.56, 3.75, 3.09], "longitudinal_sound_speed_km_per_s": 8.67, "transverse_sound_speed_km_per_s": 5.16, "mean_sound_speed_km_per_s": 5.71, "debye_temperature_K": 616, "minimum_lattice_thermal_conductivity_W_per_m_K": 1.4}, "measured": ["Measured on Si (Fd-3m): Debye temperature 645 K (single crystal, 280 K).", "Measured on Si (phase not stated): Debye temperature 645 K (listed as high-temperature value).", "Measured on Si (amorphous): Poisson's ratio 0.22 (298 K).", "Measured on Si (diamond, Fd-3m): Poisson's ratio 0.22 (single crystal).", "Measured on Si (Fd-3m): Poisson's ratio 0.279.", "Measured on Si (diamond cubic, Fd-3m): Young's modulus 179 GPa (298 K).", "Measured on Si (diamond, Fd-3m): Young's modulus 169 GPa (298 K, in the (111) plane).", "Measured on Si (Fd-3m): Young's modulus 162 GPa.", "Measured on Si (Fd-3m): bulk modulus 99 GPa (experimental reference value).", "Measured on Si (cubic diamond, Fd-3m): bulk modulus 98 GPa (298 K).", "Measured on Si (Fd-3m): density 2.328 g/cm³ (300 K, n-type).", "Measured on Si (phase not stated): density 2.33 g/cm³ (p+ diffused layer).", "Measured on Si (cubic, Fd-3m): density 2.33 g/cm³ (298 K).", "Measured on Si (Fd-3m): longitudinal speed of sound 8.97 km/s.", "Measured on Si (cubic, Fd-3m): longitudinal speed of sound 9 km/s.", "Measured on Si (Fd-3m): longitudinal speed of sound 8490 m/s (typical value).", "Measured on Si (Fd-3m): shear modulus 64.1 GPa.", "Measured on Si (Fd-3m): shear modulus 66.7 GPa (298 K, Voigt-Reuss-Hill average).", "Measured on Si (Fd-3m): shear modulus 65.97 GPa (298 K).", "Measured on Si (Fd-3m): transverse speed of sound 5.32 km/s (298 K, quasi-isotropic).", "Measured on Si (Fd-3m): transverse speed of sound 5.35 km/s (298 K, isotropic average from elastic moduli)."], "ground_state": {"method": "r²SCAN", "program": "dft", "energy_above_hull_meV_per_atom": 82, "magnetic_order": "none"}, "notes_on_the_results": {"notes": ["The remaining notes are on the crystal's structure and ground state.", "Another structure of this formula, a measured one (COD 4104917) in space group Fd-3m, lies 82 meV per atom below the crystal.", "In r²SCAN, a gap as narrow as this crystal's is often half the real one, or less."]}, "run_times": {"this_property": ["r²SCAN relaxation in a fixed cell for the elastic constants, 8 runs (8 atoms, 3,564 k-points): from 22 s to 68 s (both of those: 4 steps) on 16 vCPUs (AMD EPYC), summing to 5.2 min."]}}